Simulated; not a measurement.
{"material": "amorphous Ge₁₆Se₇₅S₉", "family": "selector and phase-change alloys", "design": {"base": "Se", "second": "Ge", "second_percent": 16, "third": "S", "third_percent": 9, "fourth": null, "fourth_percent": 0}, "nominal_atomic_percent": {"Ge": 16.0, "S": 9.0, "Se": 75.0}, "method": "One cell of this glass, which learned potentials quenched from the melt and DFT then relaxed. One cell's values scatter about the glass's. The melts were cooled under a load, which was chosen to bring six trial glasses near their measured densities. So fast a quench leaves more disorder than a real glass has, and the composition may really crystallise or unmix. VASP then calculated the cells in r²SCAN+rVV10 at one k-point, without spin. A cell counts as relaxed if no force is over 0.15 eV/Å. A learned potential proposes how the ions follow a strain or a field, and directions in which it slides are pinned. That can leave one cell's modulus a fifth too high. The moduli are Voigt's averages, an upper bound. Neighbours are counted within 0.4 Å of the sum of their covalent radii but not across four-membered rings, and their means are over the atoms. The mean bond length averages each kind of bond's median. The formation energy is from the elements' crystals and molecules, whose runs had their own cutoff and k-meshes, with no correction. The electrons' responses are plain r²SCAN's. The spectrum is of independent electrons on a finer mesh, with the empty bands raised by HSE06's shift. Tauc's line is fitted where α is 100,000 to 400,000 per cm. The index is at 1550 nm, from that spectrum alone. The index leaves out the defects' absorption, below the Tauc gap or under 0.25 eV in r²SCAN. A nearly gapless cell's index can be a fifth from the others'.", "check_against_measurements": {"summary": "Against measurements on chalcogenide films and glasses, this method's mean error, and its root-mean-square error in a change, were: density 3% low and 4% (32 cases, and 1 with no value); Young's modulus 14% low and 20% (32 cases); index 7% high and 11% (18 cases); dielectric constant κ 4% high and 24% (8 cases, and 2 with no value); Tauc gap 22% low and 29% (27 cases). Over amorphous materials of all sorts, they were 1% high and 2% for 50 bond lengths, and 1% high and 13% for 53 coordination numbers. Between like materials the Tauc gap did no better than predicting no change. There were too few cases to judge dielectric constant κ. No formation energy or thermal conductivity was compared.", "properties": {"density": {"bar": "met", "least_change_taken_as_resolved": "10%"}, "Young's modulus": {"bar": "missed, with an error in a change of 20%, against a bar of 13% and 44% for predicting no change", "least_change_taken_as_resolved": "22%"}, "refractive index": {"bar": "missed, with an error in a change of 11%, against a bar of 3.5% and 22% for predicting no change", "least_change_taken_as_resolved": "13%"}, "mean bond length": {"bar": "missed, with an error in a change of 2.7% among films, against a bar of 2% and 22% for predicting no change", "least_change_taken_as_resolved": "4%"}, "mean coordination number": {"bar": "missed, with an error in a change of 13% (15% among films), against a bar of 10% and 69% for predicting no change", "least_change_taken_as_resolved": "17%"}}, "failed": {"Tauc gap, between like materials": "an error in a change of 29%, against a bar of 9% and 24% for predicting no change"}}, "atoms_in_the_cell": {"Ge": 16, "S": 9, "Se": 75}, "density_g_per_cm3": 4.023, "youngs_modulus_gpa": 13.012, "mean_coordination": 2.36, "mean_bond_length_angstrom": 2.349, "formation_energy_ev_per_atom": -0.05, "static_dielectric_constant": 10.227, "refractive_index": 2.56, "tauc_gap_ev": 1.505, "bulk_modulus_gpa": 11.84, "shear_modulus_gpa": 4.941, "electronic_dielectric_constant": 6.756, "hse06_gap_between_levels_at_gamma_ev": 1.319, "failures": [], "structure_from_the_learned_potential": {"cubic_cell_side_angstrom": 14.495, "positions_angstrom": {"Ge": [[0.371, 1.517, 7.538], [7.835, 7.058, 11.498], [7.514, 1.373, 9.039], [6.191, 2.491, 0.224], [12.757, 1.112, 9.974], [8.478, 4.734, 2.531], [3.849, 14.375, 14.461], [11.883, 0.588, 12.79], [2.257, 8.337, 1.382], [8.494, 1.328, 12.14], [11.139, 7.688, 12.654], [2.605, 3.529, 5.877], [3.022, 3.11, 12.981], [14.164, 9.131, 13.775], [8.267, 1.062, 5.68], [1.725, 5.912, 3.699]], "S": [[1.465, 6.28, 1.5], [1.482, 13.535, 2.42], [0.469, 0.956, 9.694], [7.254, 2.444, 7.14], [4.769, 6.844, 13.702], [11.749, 1.561, 8.023], [4.055, 2.786, 9.54], [0.716, 9.917, 1.075], [8.543, 10.919, 1.53]], "Se": [[8.315, 13.645, 8.962], [2.901, 0.788, 12.485], [12.226, 4.5, 2.683], [12.384, 13.165, 3.703], [5.902, 9.711, 9.015], [7.646, 2.559, 2.08], [9.961, 2.454, 4.695], [13.564, 10.945, 12.403], [12.703, 10.851, 3.611], [12.363, 8.654, 9.346], [6.387, 0.387, 4.314], [2.48, 1.248, 6.525], [9.344, 7.627, 4.956], [4.289, 9.182, 7.413], [2.068, 10.887, 4.737], [1.579, 12.321, 10.02], [9.264, 2.491, 10.222], [12.39, 12.052, 14.151], [7.663, 10.422, 7.015], [7.536, 13.777, 11.48], [9.408, 10.057, 4.978], [7.354, 11.368, 14.263], [8.894, 8.836, 10.311], [1.033, 7.776, 12.34], [0.868, 4.038, 13.169], [1.558, 4.787, 7.58], [13.978, 3.717, 7.381], [13.497, 14.125, 14.287], [6.095, 11.273, 5.547], [6.163, 0.134, 0.275], [9.904, 0.98, 14.016], [6.543, 8.09, 13.288], [12.694, 2.65, 1.26], [10.803, 13.655, 2.031], [7.999, 6.626, 7.993], [6.797, 5.739, 9.805], [8.715, 12.815, 2.703], [7.065, 6.605, 2.124], [13.006, 0.212, 6.77], [7.114, 7.246, 4.399], [2.716, 0.767, 1.917], [3.06, 12.749, 3.831], [12.944, 7.19, 11.062], [10.5, 5.456, 1.456], [1.393, 3.595, 3.841], [12.31, 7.945, 0.198], [11.774, 13.66, 10.901], [9.968, 9.699, 12.215], [9.352, 13.713, 6.543], [3.174, 8.424, 13.539], [2.879, 10.507, 10.72], [11.759, 7.096, 7.635], [2.313, 12.744, 7.856], [1.03, 8.054, 8.481], [12.407, 2.645, 11.732], [5.238, 11.145, 0.963], [4.73, 4.377, 5.491], [0.645, 11.985, 6.373], [5.388, 1.118, 10.155], [3.262, 7.303, 8.377], [5.032, 11.394, 10.549], [0.414, 2.718, 0.655], [4.101, 3.556, 0.593], [0.468, 8.57, 6.229], [5.564, 13.534, 6.038], [3.685, 8.968, 3.029], [7.114, 3.211, 12.703], [10.179, 5.622, 8.395], [8.8, 4.495, 4.887], [4.006, 4.32, 11.143], [9.603, 5.885, 12.636], [11.679, 10.129, 5.587], [14.286, 6.79, 4.868], [3.624, 12.036, 14.052], [3.904, 6.502, 4.514]]}}, "structure_relaxed_by_dft": {"cubic_cell_side_angstrom": 14.492, "positions_angstrom": {"Ge": [[0.351, 1.498, 7.51], [7.756, 7.3, 11.584], [7.54, 1.218, 9.023], [6.236, 2.483, 0.192], [12.782, 1.116, 9.991], [8.456, 4.73, 2.559], [3.863, 14.422, 14.42], [11.911, 0.631, 12.837], [2.364, 8.342, 1.401], [8.509, 1.254, 12.111], [11.171, 7.946, 12.771], [2.557, 3.493, 5.815], [3.067, 3.106, 12.871], [14.189, 9.309, 13.88], [8.255, 1.044, 5.674], [1.748, 5.924, 3.676]], "S": [[1.493, 6.307, 1.473], [1.494, 13.521, 2.325], [0.51, 1.021, 9.699], [7.226, 2.373, 7.158], [4.252, 6.761, 12.896], [11.715, 1.492, 8.041], [4.065, 2.589, 9.429], [0.836, 9.984, 1.174], [8.504, 10.785, 1.575]], "Se": [[8.427, 13.527, 8.915], [2.862, 0.783, 12.434], [12.212, 4.635, 2.664], [12.364, 13.167, 3.733], [5.966, 9.768, 8.995], [7.689, 2.54, 2.065], [9.946, 2.431, 4.681], [13.612, 11.094, 12.477], [12.69, 10.86, 3.725], [12.214, 8.47, 9.475], [6.368, 0.404, 4.268], [2.434, 1.208, 6.423], [9.375, 7.546, 4.941], [4.313, 9.168, 7.486], [2.075, 10.91, 4.747], [1.633, 12.401, 9.98], [9.257, 2.433, 10.187], [12.382, 12.149, 14.243], [7.736, 10.378, 6.776], [7.608, 13.668, 11.458], [9.411, 10.014, 4.927], [7.348, 11.095, 14.254], [8.518, 9.386, 10.694], [0.886, 7.864, 12.381], [0.959, 4.148, 13.058], [1.533, 4.734, 7.536], [13.93, 3.695, 7.346], [13.502, 14.214, 14.401], [6.079, 11.265, 5.367], [6.193, 0.118, 0.245], [9.908, 0.98, 14.026], [6.33, 7.076, 13.527], [12.645, 2.874, 1.105], [10.762, 13.616, 2.045], [8.214, 6.599, 8.02], [6.918, 5.909, 9.836], [8.68, 12.729, 2.679], [7.004, 6.608, 2.203], [12.996, 0.154, 6.798], [7.118, 7.219, 4.488], [2.674, 0.802, 1.854], [3.064, 12.762, 3.769], [12.991, 7.168, 11.294], [10.44, 5.66, 1.563], [1.31, 3.623, 3.787], [12.293, 8.192, 0.333], [11.851, 13.653, 10.979], [10.166, 10.026, 12.242], [9.354, 13.667, 6.445], [3.174, 8.602, 13.526], [2.78, 10.435, 10.611], [11.934, 6.878, 7.776], [2.289, 12.807, 7.806], [1.062, 8.026, 8.523], [12.436, 2.672, 11.746], [5.189, 11.101, 0.91], [4.707, 4.274, 5.447], [0.607, 11.995, 6.359], [5.426, 0.985, 10.162], [3.29, 7.289, 8.472], [4.968, 11.114, 10.824], [0.375, 2.822, 0.523], [4.133, 3.552, 0.506], [0.526, 8.597, 6.276], [5.581, 13.479, 5.959], [3.736, 8.928, 3.119], [7.184, 3.18, 12.674], [10.258, 5.398, 8.377], [8.796, 4.492, 4.908], [4.011, 4.21, 10.953], [9.584, 6.211, 12.69], [11.652, 10.218, 5.713], [14.329, 6.882, 4.847], [3.642, 12.083, 13.984], [3.914, 6.461, 4.541]]}}, "run_times": ["melt and quench on a learned NEP in LAMMPS, and an anneal on PET-MAD-S 1.6, 6 runs (100 atoms): 747 to 1,482 s each on 4 vCPUs (AMD EPYC, Intel Xeon).", "r²SCAN+rVV10 relaxation in VASP, 6 runs (100 atoms): 535 to 2,211 s each on 16 vCPUs (AMD EPYC, Intel Xeon).", "r²SCAN response to a field in VASP, 4 runs (100 atoms): 1,246 to 3,327 s each on 16 vCPUs (AMD EPYC, Intel Xeon).", "r²SCAN+rVV10 force constants in VASP, 4 runs (100 atoms): 608 to 1,622 s each on 16 vCPUs (AMD EPYC, Intel Xeon).", "r²SCAN+rVV10 elastic constants in VASP, 5 runs (100 atoms): 969 to 1,358 s each on 16 vCPUs (AMD EPYC, Intel Xeon).", "HSE06 levels in VASP, 4 runs (100 atoms): 164 to 182 s each on 16 vCPUs (AMD EPYC, Intel Xeon).", "r²SCAN optical spectrum in VASP, 4 runs (100 atoms): 470 to 1,127 s each on 16 vCPUs (AMD EPYC, Intel Xeon).", "r²SCAN+rVV10 elastic constants in VASP, with no result: 968 s on 16 vCPUs (AMD EPYC)."]}